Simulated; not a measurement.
{"formula": "Tl3OI", "space_group": "P6_3/mmc", "property": "electric field gradients and quadrupole couplings", "method": {"name": "r²SCAN+rVV10", "program": "dft", "known_error": "In our tests on 74 crystals, 83 quadrupole couplings of various elements lay typically 10% from the measured ones, and within 25% four times in five, though small ones can be far off."}, "notes": ["The gradients are for atoms at rest. Vzz is the tensor's principal value of largest size. A coupling is the size of eQVzz/h, for the isotope's tabulated quadrupole moment Q (Stone, IAEA, INDC(NDS)-0833, 2021).", "Spin–orbit coupling is left out, which can move the gradients at and beside Tl and I. In our tests it moved some heavy elements' by next to nothing, and Bi's in Bi₂Se₃ by over half.", "We haven't compared a gradient at Tl with measurement, so the known error doesn't cover it.", "The remaining notes are on the crystal's structure and ground state.", "The gap in r²SCAN+rVV10 is typically 20 to 30% too narrow, by our tests.", "With spin–orbit coupling a gap in r²SCAN+rVV10 is usually too narrow, so it needn't be nearer the real one than the gap without."], "caution": "Some of these results are doubtful; see the notes after them.", "structure": {"cell": {"a": 7.179, "c": 6.392}, "sites": [["Tl", "6h", 0.8401, 0.6802, 0.25], ["O", "2a", 0, 0, 0], ["I", "2c", "1/3", "2/3", 0.25]], "relaxed_in": "r²SCAN+rVV10", "starting_structure": "a calculated one, made by putting other elements into a structure from the Materials Project or the Crystallography Open Database and relaxing it with the learned potential PET-OMat"}, "values": {"sites": {"Tl": {"Vzz_1e21_V_per_m2": -22.0, "asymmetry": 0.94}, "O": {"Vzz_1e21_V_per_m2": -1.0, "asymmetry": 0.0, "isotope": "17O", "quadrupole_coupling_size_MHz": 0.618, "highest_NQR_line_MHz": 0.186}, "I": {"Vzz_1e21_V_per_m2": -12.3, "asymmetry": 0.0, "Vzz_axis": "along c", "isotope": "127I", "quadrupole_coupling_size_MHz": 205, "highest_NQR_line_MHz": 61.4}}}, "ground_state": {"method": "r²SCAN+rVV10", "program": "dft", "energy_above_hull_meV_per_atom": 0, "magnetic_order": "none"}, "notes_on_the_results": {"notes": ["By Löwdin's projections, I's p orbital along the axis of Vzz holds 1.78 electrons, and the two across it 1.69 each on average. These counts move charge from anions to cations, so they compare only between sites with like neighbours, and to about 0.03 electron. In our tests an imbalance of under 0.2 electron followed the gradient poorly.", "Where the asymmetry is near 1, Vzz's sign and axis say little."]}, "run_times": {"this_property": ["r²SCAN+rVV10 single point with electric field gradients (10 atoms, 162 k-points): 10 s on 4 vCPUs (AMD EPYC).", "r²SCAN+rVV10 single point (10 atoms, 162 k-points): 11 s on 4 vCPUs (AMD EPYC).", "Together these used 84 vCPU-seconds."]}}